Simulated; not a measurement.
{"formula": "BaMnO3", "space_group": "P6_3cm", "property": "magnetic ordering temperature, exchange couplings and magnons", "method": {"name": "r²SCAN linear response, with a classical Monte Carlo", "program": "The DFT code and UppASD 6.0.2"}, "notes": ["These values belong to the calculated collinear order, which may well not be the real one, and another order would have others.", "The spins are turned slightly, with all the electrons free to relax, and the energy is mapped on E = −Σ J e·e over pairs of unit vectors, so a positive J favours parallel spins.", "The response leaves out the U with which the crystal was relaxed.", "The model leaves out anisotropy, which can hold a collinear order against a small gain.", "The Curie–Weiss temperature is much rougher than an ordering temperature, and can have the wrong sign where couplings compete.", "A coupling's neighbours are the number of such pairs that an atom of its first site has, on average.", "With the same couplings, quantum spins S would have mean-field and Curie–Weiss temperatures (S + 1)/S times as large as these classical ones.", "An element's sites are numbered as they come in the structure.", "The remaining notes are on the crystal's structure and ground state.", "In our tests on oxides, the gap in r²SCAN with a U missed measured ones by 0.5 eV on average, and was about as often too wide as too narrow.", "r²SCAN+U can choose the wrong magnetic order, or give one to a crystal that really has none."], "structure": {"cell": {"a": 9.906, "c": 4.868}, "sites": [["Ba", "6c", 0.3338, 0, 0], ["Mn", "2a", 0, 0, 0.1895], ["Mn", "4b", "1/3", "2/3", 0.2933], ["O", "6c", 0.1477, 0, 0.4375], ["O", "12d", 0.1856, 0.5188, 0.5448]], "relaxed_in": "r²SCAN+U (U = 1.7 eV on Mn)", "starting_structure": "a measured one from the Crystallography Open Database"}, "values": {"neel_temperature_K": null, "mean_field_temperature_K": 516, "curie_weiss_temperature_K": -482, "model_keeps_the_order": false, "magnon_bandwidth_meV": null, "mean_spins_with_what_they_induce_μB": {"Mn1": 2.84, "Mn2": 2.84}, "chief_couplings": [{"pair": "Mn1–Mn1", "distance_Å": 2.43, "neighbours": 2, "spins": "opposed", "J_meV": -63.9}, {"pair": "Mn1–Mn1", "distance_Å": 4.87, "neighbours": 2, "spins": "parallel", "J_meV": 2.4}, {"pair": "Mn2–Mn2", "distance_Å": 2.43, "neighbours": 2, "spins": "opposed", "J_meV": -63.8}, {"pair": "Mn2–Mn2", "distance_Å": 4.87, "neighbours": 2, "spins": "parallel", "J_meV": 2.4}, {"pair": "Mn1–Mn2", "distance_Å": 5.74, "neighbours": 6, "spins": "half opposed", "J_meV": -0.27}]}, "measured": ["The measured magnetic order is antiferromagnetic, antiparallel along each chain and turned by 120° between chains, at 1.7 K, by neutron diffraction, on a powder (Cussen and Battle, Chemistry of Materials, 2000).", "The measured Néel temperature is 59 K (Cussen and Battle, Chemistry of Materials, 2000).", "A real order can be non-collinear, or repeat over a longer distance than any of the few arrangements that are calculated."], "ground_state": {"method": "r²SCAN+U", "program": "dft", "energy_above_hull_meV_per_atom": 0, "magnetic_order": "antiferromagnetic"}, "notes_on_the_results": {"notes": ["In this calculation it is an insulator.", "All of one atom's couplings add up to: Mn1 +132, Mn2 +133 meV. In such a sum each counts as positive where it favours this order. The model fades them out between 7 and 14 Å, and each sum is of the faded ones, though the chief couplings are given whole. In the model, parallel spins lie 129 meV per spin above this order, with the structure held.", "Cooling periodic samples in UppASD finds nothing that counts as another order, but minimising the model's energy in our own scripts finds a coplanar state, such as a spiral, 0.07 meV per spin below this order. That gain is 0.1% of that state's energy. In that state the Mn1–Mn2 pairs at 5.74 Å that are parallel in this order have a mean cosine of −0.29, and the Mn1–Mn2 pairs at 5.74 Å that are opposed in this order have a mean cosine of −0.29.", "In a classical Monte Carlo (UppASD) a sample that wasn't shaped for the lower state orders at 56 K, against 516 K in mean field. Since that state isn't the collinear order that was calculated, only the mean-field figure, which is nearly the same for both, is given as a value. Its couplings of over a twentieth of the strongest join the spins only into chains. The Monte Carlo's figure then rests on what little holds the order together, and on the shape of the sample that was simulated, so it isn't given as a value. Whether and where the real crystal orders would also depend on quantum fluctuations and on the anisotropy, which is left out.", "The response is on a k-mesh of 54 points, with a smearing of 0.05 eV.", "For Cr, Mn, Fe and Ni, r²SCAN's couplings are usually too strong (judging by Alaei et al., arXiv:2504.15764). Classical spins order too low, which partly hides that in the temperature."]}, "run_times": {"this_property": ["r²SCAN single point (30 atoms, 54 k-points, spin-polarised, light settings): 20 s on 16 vCPUs (AMD EPYC).", "r²SCAN single point with exchange couplings (30 atoms, 54 k-points, spin-polarised): 9.1 min on 16 vCPUs (Intel Xeon).", "UppASD, classical Heisenberg Monte Carlo temperature scan with the model's ground state (6 spins and 516 couplings per cell, supercells of some thousands of spins): 4.2 min on 2 vCPUs (AMD EPYC).", "Together these used 2.7 vCPU-hours."]}}